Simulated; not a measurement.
{"formula": "ZnAl2O4", "space_group": "Fd-3m", "property": "relaxed structure and formation energy", "method": {"name": "r²SCAN", "program": "dft", "known_error": "On oxides and halides in our tests, it missed measured formation enthalpies by 0.07 eV per atom and volumes by 1% on average. Its competing phases and elements may have used one too. Put on one zero, their energies agreed within 0.13 meV per atom in nine of ten, but about one magnetic run in fifty ended in another state."}, "notes": ["A learned potential took the relaxation's first steps, and DFT finished it. No distortion of lower symmetry was looked for, except any that an order of spins or orbitals brings, so the crystal may be unstable against one.", "The hull is built from a list of measured and predicted phases of these elements, in the same method. Most of those were relaxed by a learned potential and then loosely by DFT, which in a few left the potential's cell as it was.", "The formation energy is relative to hcp Zn, fcc Al and O₂ molecules.", "The gap in r²SCAN is typically 20 to 30% too narrow, by our tests."], "values": {"formation_energy_eV_per_atom": -2.896, "energy_above_hull_meV_per_atom": 0, "cohesive_energy_eV_per_atom": 5.76, "band_gap_eV": 4.77, "gap_is_direct": true, "least_direct_gap_eV": 4.77, "density_g_per_cm3": 4.62, "volume_Å3_per_atom": 9.42, "magnetic_order": "none", "dimensions_of_bonding": 3, "is_polar": false, "nearest_neighbours_Å": {"Al–O": 1.91, "Zn–O": 1.95}, "neighbours": {"Zn": "4 O at 1.95 Å [ZnO₄ tetrahedron]", "Al": "6 O at 1.91 Å [AlO₆ octahedron, angles 83 to 97°]", "O": "3 Al at 1.91 Å and 1 Zn at 1.95 Å"}, "shortest_distances_of_other_pairs_Å": {"Al–Al": 2.86, "Zn–Al": 3.35, "Zn–Zn": 3.5}, "lowest_mixture_of_other_formulas": [{"formula": "Al2O3", "space_group": "R-3c", "share_of_atoms": 0.714, "formation_energy_eV_per_atom": -3.308, "structure_is_from": "the Materials Project"}, {"formula": "ZnO", "space_group": "P6_3mc", "share_of_atoms": 0.286, "formation_energy_eV_per_atom": -1.636, "structure_is_from": "the Materials Project"}], "energy_above_that_mixture_meV_per_atom": -66}, "measured": ["Measured at an unlisted temperature: a = 8.085 Å (Popovic et al., American Mineralogist, 2009; COD 9013642). The relaxed volume is 0.2% smaller. In the measured cell, the relaxed fractional coordinates put every atom within 0.01 Å of its measured place.", "The measured bulk modulus is 211 GPa, on a dense polycrystal (Kim et al., Journal of the Ceramic Society of Japan, 2014).", "The measured isotropic Young's modulus is 282 GPa, on a dense polycrystal (Kim et al., Journal of the Ceramic Society of Japan, 2014).", "The measured hardness is 11.6 GPa, a Vickers hardness, by indentation, on a transparent hot-pressed ceramic (Belyaev et al., Ceramics International, 2019).", "The measured melting point is 2223 K (quoted by Cui et al., Materials Science (Medžiagotyra), 2026).", "The measured highest Raman-active phonon that isn't an LO mode is 758 cm⁻¹, by Raman scattering, on a single crystal (quoted by Mohaček-Grošev et al., Journal of Alloys and Compounds, 2017).", "The measured static permittivity is 8.5, by microwave dielectric measurement, on a polycrystal (quoted by Shi et al., Journal of Electronic Materials, 2024).", "The measured refractive index is 1.805, for visible light, on a synthetic sample (assessed by Fleischer et al., U.S. Geological Survey Bulletin 1627, 1984).", "Measured: density 4.62 g/cm³ (gahnite, 298 K).", "Measured: density 4.58 g/cm³ (spinel, specific gravity).", "Measured: formation enthalpy -3.0665 eV/atom (cubic, 298 K).", "Measured: formation enthalpy -2071.1 kJ/mol (cubic, 298 K).", "Measured: formation enthalpy -493.6 kcal/mol (gahnite, 298 K).", "Measured: volume 9.44 Å³/atom (diffraction)."], "structure": {"origin_choice": 2, "cell": {"a": 8.079}, "sites": [["Zn", "8a", 0.125, 0.125, 0.125], ["Al", "16d", 0.5, 0.5, 0.5], ["O", "32e", 0.2641, 0.2641, 0.2641]], "relaxed_in": "r²SCAN", "before_relaxation": {"source": "a measured one from the Crystallography Open Database", "space_group": "Fd-3m", "origin_choice": 2, "cell": {"a": 8.085}, "sites": [["Zn", "8a", 0.125, 0.125, 0.125], ["Al", "16d", 0.5, 0.5, 0.5], ["O", "32e", 0.2644, 0.2644, 0.2644]]}}, "notes_on_the_results": {"notes": ["Through its 4 O, Zn shares corners with 12 Al. Through its 6 O, Al shares edges with 6 Al, and corners with 6 Zn.", "Learned potentials relaxed some other structures of this formula and put them higher, and DFT didn't calculate them. The nearest are in space groups Imma and Pnma, and are estimated to lie about 125 and 155 meV per atom higher.", "The relaxed crystal is itself among the listed phases, one from the Materials Project, and the Materials Project or the COD lists a sample in its space group.", "No moments survive from a start with parallel spins.", "The band gap is direct, at Γ."]}, "run_times": {"relaxation_and_ground_state": ["r²SCAN single point, 2 runs (14 atoms): 4 s (4×4×4 k-mesh, spin-polarised) and 11 s (7×7×7 k-mesh) on 4 vCPUs.", "r²SCAN relaxation (14 atoms, 4×4×4 k-mesh, 5 steps): 11 s on 4 vCPUs (Intel Xeon).", "r²SCAN single point with band energies, 2 runs (14 atoms, 4×4×4 k-mesh): 4 s (bands at 32 k-points) and 10 s (bands at 2 k-points) on 4 vCPUs.", "Together these used 2.7 vCPU-minutes."]}}